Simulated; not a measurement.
{"formula": "Zn2OS", "space_group": "I-42d", "property": "point defect", "of": {"defect": "O vacancy"}, "method": {"name": "DD-RSH-CAM supercell at one k-point, with the atoms held where r²SCAN left them after a search in PBEsol, and corrected for its size", "program": "VASP 6.6.1, with our DFT code for the band gap and the permittivities, and pydefect 0.10.1 for the correction", "known_error": "Seven anion vacancies' levels were 0.2 eV from measured ones on average."}, "notes": ["Charges from +2 to 0 were calculated, in a supercell of 64 atoms whose images lie 9.9 Å apart. There, at one mean-value k-point, away from Γ, VASP relaxed seven defect structures with PBEsol, and then, with r²SCAN, the best at each charge that the defect held. A relaxation stops, often at its first step in the second functional, once it is predicted to gain under 4 meV more in the first or 8 meV in the second, and that gain is counted. One that runs out of steps may have up to 50 meV left. The size correction (after Kumagai and Oba) uses a static permittivity of 9.4 to 9.7 by axis.", "In our tests on nine oxides of Zn, Cd or main-group metals, DD-RSH-CAM's gap was always wider than the measured one, by 0.7 eV on average. So this gap may be too wide, and levels may lie nearer one edge or both than is given.", "The remaining notes are on the crystal's structure and ground state.", "The gap of an oxide of Zn, Cd, In or tetravalent Sn in r²SCAN is often half the real one."], "caution": "Some of these results are doubtful; see the notes after them.", "values": {"host_band_gap_eV": 3.34, "stable_charges": [2, 0], "further_charges_may_be_stable": true, "transition_levels": [{"charges": "+2/0", "above_valence_band_eV": 1.87, "below_conduction_band_eV": 1.47}]}, "structure": {"cell": {"a": 4.958, "c": 9.901}, "sites": [["Zn", "8d", 0.1943, 0.25, 0.125], ["O", "4a", 0, 0, 0], ["S", "4b", 0, 0, 0.5]], "relaxed_in": "r²SCAN", "starting_structure": "a calculated one from the Open Quantum Materials Database"}, "ground_state": {"method": "r²SCAN", "program": "our DFT code", "energy_above_hull_meV_per_atom": 65, "magnetic_order": "none"}, "notes_on_the_results": {"notes": ["VASP then ran DD-RSH-CAM on three of the defect's structures and on the perfect cell, with the atoms held. Those are the states that were stable in r²SCAN or might become so, and the hybrid hasn't tested any other charge. The valence-band top is the perfect cell's highest level, moved by r²SCAN's step from its k-point to the true top, and the gap of 3.3 eV is DD-RSH-CAM's by our DFT code. DD-RSH-CAM's share of exact exchange falls from 100% at short range to 19% at long range, which is the inverse of the crystal's electronic permittivity, and is half way between at 0.4 Å.", "As the Fermi level rises through the gap, the defect's charge goes from +2 to 0. (+2/0) lies 1.87 eV above the valence-band top and 1.47 eV below the conduction-band bottom. It takes more than one electron at once (negative U), and there the charge +1 lies 0.22 eV higher. No negative state was found to be stable in the gap.", "Counting from the valence-band top, the study from r²SCAN's energies, in HSE06's gap of 2.6 eV, has (+2/0) at 1.38 eV. That puts (+2/0) 1.18 eV below HSE06's conduction-band bottom.", "At a charge of +2, its 4 nearest Zn (at first 2.00 Å away) move about 0.6 Å outwards. At a charge of 0, its 4 nearest Zn (at first 2.00 Å away) move about 0.2 Å inwards.", "No run was made at a negative charge, since the search stops where PBEsol shows no level of the defect's own for more electrons, so such a state isn't ruled out."]}, "run_times": {"this_property": ["Our DFT code, r²SCAN DFPT permittivity and Born charges with their ground state (8 atoms, 128 k-points, further k-points of its own for the field's response): 29 s on 4 vCPUs (AMD EPYC 9R45).", "Our DFT code, RPA@r²SCAN dielectric matrix at one q-point with its ground state (8 atoms, 9 k-points, 1,092 empty bands, 150 eV screening cutoff): 15 s on 16 vCPUs (AMD EPYC).", "Our DFT code, DD-RSH-CAM single point (8 atoms, 75 k-points): 17 s on 16 vCPUs (AMD EPYC).", "Our DFT code, DD-RSH-CAM's screened stand-in single point with band energies (8 atoms, 75 k-points, bands at 1 k-point): 22 s on 16 vCPUs (AMD EPYC).", "Our DFT code, r²SCAN single point (8 atoms, 75 k-points): 6 s on 4 vCPUs (Intel Xeon).", "Our DFT code, HSE06 single point with band energies (8 atoms, 75 k-points, bands at 1 k-point): 17 s on 16 vCPUs (AMD EPYC).", "Our DFT code, r²SCAN single point with band energies (8 atoms, 147 k-points, bands at 4 k-points): 8 s on 4 vCPUs (AMD EPYC).", "Our DFT code, r²SCAN DFPT Γ-point phonons, permittivity and Born charges with their ground state (8 atoms, 128 k-points, 432-point k-mesh for the density and further k-points of its own for the field's response): 28 s on 16 vCPUs (AMD EPYC).", "pydefect, finite-size charge corrections, 8 runs: 2 to 3 s each on 4 vCPUs, summing to 17 s.", "Its runs, timed or not, include those on the perfect crystal, and the semilocal search for the defect's structures."]}}